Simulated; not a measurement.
{"formula": "Bi3FeMo2O12", "space_group": "C2/c", "property": "effective masses", "method": {"name": "r²SCAN+U without spin–orbit coupling or phonons, as the bare bands' conductivity masses, averaged over each edge's carriers at 300 K", "program": "The DFT code and BoltzTraP2 26.3.1"}, "notes": ["A carrier's mass is the harmonic mean over directions.", "The distance to the next band is the least at one k-point, among the states within 0.1 eV of the edge.", "The masses are averaged over magnetic domains.", "Spin–orbit coupling on its heavy atoms can change the masses markedly.", "The moments are held in their order, which a real crystal may have lost at 300 K. Another order, even of nearly the same energy, can halve or double a heavy mass.", "The calculated cell is nearly 6 copies of a smaller one. That folds the bands, so the next band can be the same one, brought from another wavevector.", "These masses can depend strongly on the U, and with the same U two codes differed by a quarter in one of our tests. Real carriers in such a crystal may hop as small polarons, which are left out.", "The remaining notes are on the crystal's structure and ground state.", "In our tests on oxides, the gap in r²SCAN with a U missed measured ones by 0.5 eV on average, and was about as often too wide as too narrow.", "With spin–orbit coupling a gap in r²SCAN+U is usually too narrow, so it needn't be nearer the real one than the gap without.", "r²SCAN+U can choose the wrong magnetic order, or give one to a crystal that really has none."], "caution": "Some of these results are doubtful; see the notes after them.", "structure": {"cell": {"a": 16.95, "b": 11.656, "c": 5.283, "beta": 107.41}, "sites": [["Bi", "4e", 0, 0.1537, 0.25], ["Bi", "8f", 0.1515, 0.3873, 0.4071], ["Fe", "4e", 0, 0.6198, 0.25], ["Mo", "8f", 0.1684, 0.1275, 0.924], ["O", "8f", 0.0497, 0.2953, 0.5277], ["O", "8f", 0.0876, 0.4583, 0.0056], ["O", "8f", 0.092, 0.0464, 0.6963], ["O", "8f", 0.1153, 0.2089, 0.1178], ["O", "8f", 0.2171, 0.2123, 0.74], ["O", "8f", 0.2464, 0.0415, 0.1423]], "relaxed_in": "r²SCAN+U (U = 2.5 eV on Fe and 2.7 eV on Mo)", "starting_structure": "a calculated one from the Materials Project"}, "values": {"electron_mass_mₑ": 5.9, "electron_masses_by_direction_mₑ": {"at 13° from the normal to the bc plane": 3.6, "at 13° from c": 5.0, "along b": 29}, "electron_density_of_states_mass_mₑ": 6.4, "effective_density_of_conduction_states_at_300_K_per_cm3": 4e+20, "distance_to_the_next_conduction_band_of_its_spin_eV": 0.0, "hole_mass_mₑ": 5.2, "hole_masses_by_direction_mₑ": {"at 11° from c": 3.1, "at 11° from the normal to the bc plane": 6.2, "along b": 10}, "hole_density_of_states_mass_mₑ": 6.1, "effective_density_of_valence_states_at_300_K_per_cm3": 3.8e+20, "distance_to_the_next_valence_band_of_its_spin_eV": 0.0}, "ground_state": {"method": "r²SCAN+U", "program": "dft", "energy_above_hull_meV_per_atom": 0, "magnetic_order": "antiferromagnetic"}, "notes_on_the_results": {"notes": ["The remaining notes are on the crystal's structure and ground state.", "The ground state's band edges weren't searched for again with spin–orbit coupling, so its gap with that may be too wide."], "on_the_method": {"known_error": "We have no test on magnets or on bands as narrow as its electrons' and holes', whose masses depend strongly on the functional and the U, and whose real carriers often hop as small polarons."}}, "run_times": {"this_property": ["r²SCAN+U single point with band energies, 11 runs (72 atoms, 48 k-points, spin-polarised): from 2.0 min (bands at 2 k-points) to 8.2 min (bands at 160 k-points) on 16 vCPUs (AMD EPYC), summing to 65 min.", "BoltzTraP2, band interpolation and Boltzmann transport (72 atoms, 38 bands, 555 irreducible k-points): 42 s on 4 vCPUs (AMD EPYC).", "Together these used 17 vCPU-hours."]}}